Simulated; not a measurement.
{"formula": "C7H5N3OS", "space_group": "P2_1/c", "property": "relaxed structure and formation energy", "method": {"name": "r²SCAN+rVV10", "program": "dft", "known_error": "On molecular and organic crystals with hydrogen in our tests, none with a Hubbard U, it put 14 formation energies 0.1 eV per atom below their measured enthalpies, and made volumes 5% too small, on average. Its competing phases and elements may have used any of our builds. Put on one zero, their energies agreed within 0.13 meV per atom in nine of ten, but about one magnetic run in fifty ended in another state."}, "notes": ["The hull is built from a list of measured and predicted phases of these elements, in the same method. Most of those were relaxed by a learned potential and then loosely by DFT, which in a few left the potential's cell as it was.", "The formation energy leaves out zero-point energy, which matters with so much hydrogen, and in our tests those of compounds rich in N–H bonds lay 0.06 to 0.19 eV per atom below their measured enthalpies.", "The cohesive energy is relative to free atoms, and not to free molecules.", "An organic compound can lie far above the hull and still keep, since its bonds change only over high barriers.", "The groups are judged by their atoms' distances, and leave out bonds to metals.", "A label such as C1 counts that element's sites, in the structure's order.", "The formation energy is relative to graphite, H₂ molecules, O₂ molecules, N₂ molecules and orthorhombic S₈.", "Our list of phases has no other structure of this formula, so none was compared.", "In a crystal of molecules, the gap in r²SCAN+rVV10 was typically 35 to 45% narrower than by G₀W₀ in our tests."], "values": {"formation_energy_eV_per_atom": -0.029, "energy_above_hull_meV_per_atom": 277, "cohesive_energy_eV_per_atom": 5.09, "band_gap_eV": 2.61, "gap_is_direct": false, "least_direct_gap_eV": 2.64, "density_g_per_cm3": 1.61, "volume_Å3_per_atom": 10.89, "magnetic_order": "none", "covalent_groups_of_non_metals_per_formula_unit": {"C7H5N3OS": 1}, "dimensions_of_bonding": 0, "is_polar": false, "nearest_neighbours_Å": {"H–N": 1.06, "C–H": 1.08, "C–N": 1.29, "C–O": 1.36, "C–C": 1.39, "C–S": 1.65}, "neighbours": {"C1": "1 N at 1.34 Å, 1 O at 1.37 Å (N–C–O 105°) and 1 S at 1.65 Å", "C2 and C5": "1 H at 1.09 Å, 1 N at 1.33 to 1.34 Å and 1 C at 1.39 to 1.40 Å (N–C–C 122 to 123°)", "C3": "1 N at 1.29 Å, 1 O at 1.36 Å and 1 C at 1.44 Å", "C4 and C7": "1 H at 1.08 Å and 2 C at 1.39 Å (C–C–C 118 to 119°)", "C6": "3 C (1 at 1.39, 1 at 1.40 and 1 at 1.44 Å)", "H1": "1 N at 1.06 Å, facing 1 N at 1.73 Å (N–H···N 171°)", "H2, H3, H4 and H5": "1 C at 1.08 to 1.09 Å", "O": "2 C at 1.36 and 1.37 Å (106° apart)", "N1": "1 H at 1.06 Å, 1 C at 1.34 Å and 1 N at 1.36 Å (C–N–N 112°)", "N2": "2 C at 1.33 and 1.34 Å (119° apart)", "N3": "1 C at 1.29 Å and 1 N at 1.36 Å (C–N–N 104°)", "S": "1 C at 1.65 Å"}, "lowest_mixture_of_other_formulas": [{"formula": "C", "share_of_atoms": 0.371}, {"formula": "NH4CH2O2N", "space_group": "Ibam", "share_of_atoms": 0.324, "formation_energy_eV_per_atom": -0.731, "structure_is_from": "the Materials Project"}, {"formula": "(NH4)2S5", "space_group": "P2_1/c", "share_of_atoms": 0.176, "formation_energy_eV_per_atom": -0.3, "structure_is_from": "the Materials Project"}, {"formula": "N2", "space_group": "P4_2/mnm", "share_of_atoms": 0.071, "formation_energy_eV_per_atom": -0.047, "structure_is_from": "the Materials Project"}, {"formula": "C3H6N6", "space_group": "P2_1/c", "share_of_atoms": 0.059, "formation_energy_eV_per_atom": -0.23}], "energy_above_that_mixture_meV_per_atom": 277}, "structure": {"cell": {"a": 4.982, "b": 18.016, "c": 8.401, "beta": 100.81}, "sites": [["C", "4e", 0.0157, 0.1592, 0.1159], ["C", "4e", 0.2021, 0.5782, 0.8587], ["C", "4e", 0.2899, 0.1602, 0.9412], ["C", "4e", 0.3566, 0.5273, 0.7906], ["C", "4e", 0.3791, 0.6764, 0.7381], ["C", "4e", 0.4602, 0.1291, 0.8368], ["C", "4e", 0.4719, 0.0529, 0.8096], ["H", "4e", 0.0255, 0.7224, 0.8972], ["H", "4e", 0.0636, 0.5604, 0.9368], ["H", "4e", 0.3394, 0.0314, 0.3141], ["H", "4e", 0.348, 0.0144, 0.8637], ["H", "4e", 0.3812, 0.736, 0.7189], ["O", "4e", 0.1587, 0.1139, 0.0299], ["N", "4e", 0.067, 0.2284, 0.0706], ["N", "4e", 0.2128, 0.6514, 0.8329], ["N", "4e", 0.2384, 0.2295, 0.9619], ["S", "4e", 0.1707, 0.6287, 0.255]], "relaxed_in": "r²SCAN+rVV10", "before_relaxation": {"source": "a measured one from the Crystallography Open Database", "space_group": "P2_1/c", "cell": {"a": 5.135, "b": 18.194, "c": 8.573, "beta": 98.69}, "sites": [["C", "4e", 0.0156, 0.1582, 0.1145], ["C", "4e", 0.2052, 0.582, 0.8556], ["C", "4e", 0.2898, 0.1608, 0.9427], ["C", "4e", 0.3552, 0.5314, 0.7893], ["C", "4e", 0.3804, 0.6778, 0.7333], ["C", "4e", 0.4621, 0.1305, 0.8389], ["C", "4e", 0.4754, 0.0558, 0.8096], ["H", "4e", 0.015, 0.7306, 0.895], ["H", "4e", 0.079, 0.5668, 0.92], ["H", "4e", 0.342, 0.0194, 0.312], ["H", "4e", 0.375, 0.0229, 0.857], ["H", "4e", 0.381, 0.7289, 0.714], ["O", "4e", 0.1622, 0.1142, 0.0305], ["N", "4e", 0.0637, 0.2266, 0.071], ["N", "4e", 0.2148, 0.6545, 0.8283], ["N", "4e", 0.2374, 0.2289, 0.9624], ["S", "4e", 0.1721, 0.6271, 0.2607]]}}, "measured": ["Measured at an unlisted temperature: a = 5.135 Å, b = 18.194 Å, c = 8.573 Å and β = 98.69° (Acta Crystallographica E, 2006; COD 2211505). The relaxed volume is 6.5% smaller. In the measured cell, the relaxed fractional coordinates put every atom but H within 0.08 Å of its measured place, and every H within 0.23 Å. A measured place of H is often rough, above all where it was found with X-rays, which hardly see H and put it too near the atom that it is bonded to."], "notes_on_the_results": {"notes": ["DFT reaches this structure both by itself and after a learned potential has taken the relaxation's first steps. No distortion of lower symmetry was looked for, except any that an order of spins or orbitals brings, so the crystal may be unstable against one.", "Its volume ends 6% smaller than in the measured structure from which it began. The calculation leaves out thermal and zero-point expansion.", "The strongest bonds, judged by their lengths, form separate C₇H₅ON₃S groups, and the shortest contact between those is H–N at 1.73 Å. Between atoms other than H it is N–N at 2.78 Å.", "No moments survive from a start with parallel spins.", "The band gap is indirect, from Γ to a point near k = (0.04, 0, 0.24). At their nearest, the two edges' k-points lie 0.20 Å⁻¹ apart. The least direct gap lies at a point near k = (0.02, 0, 0.11). Here k is in the reciprocal axes of the conventional cell."]}, "run_times": {"relaxation_and_ground_state": ["The learned potential PET-MAD, first guess at the structure, which DFT may not use (68 atoms): 31 s on 4 vCPUs (Intel Xeon).", "r²SCAN+rVV10 single point, 2 runs (68 atoms, spin-polarised): 15 s (12 k-points) and 19 s (18 k-points) on 16 vCPUs (AMD EPYC).", "r²SCAN+rVV10 relaxation, 4 runs (68 atoms): from 14 s (18 k-points, 2 steps) to 33 s (12 k-points, 15 steps) on 16 vCPUs (AMD EPYC), summing to 94 s.", "r²SCAN+rVV10 single point with band energies, 3 runs (68 atoms, 18 k-points): from 14 s (bands at 10 k-points) to 30 s (bands at 16 k-points) on 16 vCPUs, summing to 70 s.", "Together these used 55 vCPU-minutes."]}}